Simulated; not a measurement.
{"formula": "C18H18Cl2N2O2", "space_group": "P-1", "property": "relaxed structure and formation energy", "method": {"name": "r²SCAN+rVV10", "program": "dft", "known_error": "On molecular and organic crystals with hydrogen in our tests, none with a Hubbard U, it put 14 formation energies 0.1 eV per atom below their measured enthalpies, and made volumes 5% too small, on average. Its competing phases and elements may have used any of our builds. Put on one zero, their energies agreed within 0.13 meV per atom in nine of ten, but about one magnetic run in fifty ended in another state."}, "notes": ["The hull is built from a list of measured and predicted phases of these elements, in the same method. Most of those were relaxed by a learned potential and then loosely by DFT, which in a few left the potential's cell as it was.", "The formation energy leaves out zero-point energy, which matters with so much hydrogen, and in our tests those of compounds rich in N–H bonds lay 0.06 to 0.19 eV per atom below their measured enthalpies.", "The cohesive energy is relative to free atoms, and not to free molecules.", "An organic compound can lie far above the hull and still keep, since its bonds change only over high barriers.", "The groups are judged by their atoms' distances, and leave out bonds to metals.", "A label such as C1 counts that element's sites, in the structure's order.", "The formation energy is relative to graphite, H₂ molecules, O₂ molecules, N₂ molecules and Cl₂ molecules.", "Our list of phases has no other structure of this formula, so none was compared.", "In a crystal of molecules, the gap in r²SCAN+rVV10 was typically 35 to 45% narrower than by G₀W₀ in our tests."], "caution": "Some of these results are doubtful; see the notes after them.", "values": {"formation_energy_eV_per_atom": -0.168, "energy_above_hull_meV_per_atom": 232, "cohesive_energy_eV_per_atom": 4.9, "band_gap_eV": 2.99, "gap_is_direct": false, "least_direct_gap_eV": 3.08, "density_g_per_cm3": 1.51, "volume_Å3_per_atom": 9.56, "magnetic_order": "none", "covalent_groups_of_non_metals_per_formula_unit": {"C6H5ClO": 2, "C6H8N2": 1}, "dimensions_of_bonding": 0, "is_polar": false, "nearest_neighbours_Å": {"H–O": 1.0, "H–N": 1.01, "C–H": 1.08, "C–O": 1.35, "C–C": 1.39, "C–Cl": 1.74}, "neighbours": {"C1, C3, C4, C6, C8 and C9": "1 H at 1.08 to 1.09 Å and 2 C at 1.39 to 1.40 Å (C–C–C 119 to 121°)", "C2": "2 C at 1.39 Å (121° apart) and 1 Cl at 1.74 Å", "C5": "1 O at 1.35 Å and 2 C at 1.40 Å", "C7": "2 C at 1.39 and 1.40 Å and 1 N at 1.41 Å", "H1": "1 N at 1.01 Å", "H2, H4, H5, H6, H7 and H9": "1 C at 1.08 to 1.09 Å", "H3": "1 N at 1.01 Å, facing 1 O at 2.31 Å (N–H···O 133°)", "H8": "1 O at 1.00 Å, facing 1 N at 1.74 Å (O–H···N 174°)", "O": "1 H at 1.00 Å and 1 C at 1.35 Å", "N": "2 H at 1.01 Å (110° apart) and 1 C at 1.41 Å", "Cl": "1 C at 1.74 Å"}, "lowest_mixture_of_other_formulas": [{"formula": "C", "share_of_atoms": 0.393}, {"formula": "NH4Cl", "space_group": "P-43m", "share_of_atoms": 0.286, "formation_energy_eV_per_atom": -0.706, "structure_is_from": "the Materials Project"}, {"formula": "CH4", "space_group": "I-43m", "share_of_atoms": 0.179, "formation_energy_eV_per_atom": -0.258, "structure_is_from": "the Materials Project"}, {"formula": "H2O", "space_group": "R-3", "share_of_atoms": 0.143, "formation_energy_eV_per_atom": -1.067, "structure_is_from": "the Materials Project"}], "energy_above_that_mixture_meV_per_atom": 232}, "measured": ["Measured at 295 K: a = 4.488 Å, b = 8.785 Å, c = 11.987 Å, α = 70.00°, β = 86.67° and γ = 82.18° (Loehlin et al., Acta Crystallographica B, 1998; COD 2002923). The relaxed volume is 8.7% smaller. In the measured cell, the relaxed fractional coordinates put every atom but H within 0.13 Å of its measured place, and every H within 0.39 Å. A measured place of H is often rough, above all where it was found with X-rays, which hardly see H and put it too near the atom that it is bonded to.", "Measured: volume 10.47 Å³/atom (295 K, diffraction)."], "structure": {"cell": {"a": 4.207, "b": 8.692, "c": 11.758, "alpha": 70.17, "beta": 88.07, "gamma": 83.08}, "sites": [["C", "2i", 0.0214, 0.0171, 0.2266], ["C", "2i", 0.0418, 0.2223, 0.031], ["C", "2i", 0.1454, 0.0666, 0.1107], ["C", "2i", 0.1817, 0.6717, 0.9343], ["C", "2i", 0.2044, 0.8781, 0.7368], ["C", "2i", 0.3047, 0.7214, 0.8181], ["C", "2i", 0.3422, 0.3906, 0.4633], ["C", "2i", 0.3931, 0.5449, 0.3817], ["C", "2i", 0.4512, 0.3471, 0.5821], ["H", "2i", 0.0358, 0.332, 0.358], ["H", "2i", 0.098, 0.8956, 0.2898], ["H", "2i", 0.1062, 0.1886, 0.4927], ["H", "2i", 0.2577, 0.5505, 0.9976], ["H", "2i", 0.3211, -0.0155, 0.0833], ["H", "2i", 0.3059, 0.582, 0.2893], ["H", "2i", 0.412, 0.2277, 0.6465], ["H", "2i", 0.4978, 0.854, 0.6109], ["H", "2i", 0.4816, 0.6389, 0.7912], ["O", "2i", 0.3157, 0.9331, 0.6226], ["N", "2i", 0.2014, 0.2772, 0.4246], ["Cl", "2i", 0.197, 0.2884, 0.8852]], "relaxed_in": "r²SCAN+rVV10", "before_relaxation": {"source": "a measured one from the Crystallography Open Database", "space_group": "P-1", "cell": {"a": 4.488, "b": 8.785, "c": 11.987, "alpha": 70, "beta": 86.67, "gamma": 82.18}, "sites": [["C", "2i", 0.0323, 0.0301, 0.2244], ["C", "2i", 0.0396, 0.2227, 0.0297], ["C", "2i", 0.1496, 0.0762, 0.1109], ["C", "2i", 0.1809, 0.6774, 0.9378], ["C", "2i", 0.1914, 0.8708, 0.7419], ["C", "2i", 0.2971, 0.7239, 0.8241], ["C", "2i", 0.355, 0.3926, 0.4653], ["C", "2i", 0.3981, 0.5449, 0.3864], ["C", "2i", 0.4594, 0.3488, 0.5793], ["H", "2i", 0.105, 0.325, 0.378], ["H", "2i", 0.108, 0.9268, 0.2811], ["H", "2i", 0.159, 0.204, 0.486], ["H", "2i", 0.2557, 0.574, 0.9946], ["H", "2i", 0.3074, 0.0062, 0.0887], ["H", "2i", 0.3279, 0.5774, 0.3065], ["H", "2i", 0.4327, 0.2433, 0.6355], ["H", "2i", 0.445, 0.866, 0.619], ["H", "2i", 0.4534, 0.653, 0.8021], ["O", "2i", 0.2962, 0.9245, 0.628], ["N", "2i", 0.2267, 0.2791, 0.428], ["Cl", "2i", 0.1857, 0.2838, 0.8854]]}}, "notes_on_the_results": {"notes": ["DFT reaches this structure both by itself and after a learned potential has taken the relaxation's first steps. No distortion of lower symmetry was looked for, except any that an order of spins or orbitals brings, so the crystal may be unstable against one.", "Its volume ends 9% smaller and its cell's a ends 6% shorter than in the measured structure from which it began. The calculation leaves out thermal and zero-point expansion.", "The strongest bonds, judged by their lengths, form separate C₆H₈N₂ and C₆H₅OCl groups, and the shortest contact between those is H–N at 1.74 Å. Between atoms other than H it is O–N at 2.74 Å.", "No moments survive from a start with parallel spins.", "The band gap is indirect, from the zone-boundary point k = (0.5, 0, 0) to the zone-boundary point k = (0, 0.5, 0). The least direct gap lies at the zone-boundary point k = (0.5, 0, 0). Here k is in the reciprocal axes of the conventional cell."]}, "run_times": {"relaxation_and_ground_state": ["The learned potential PET-MAD, first guess at the structure, which DFT may not use (42 atoms): 19 s on 4 vCPUs (Intel Xeon).", "r²SCAN+rVV10 single point, 2 runs (42 atoms, 30 k-points, spin-polarised): 11 s each on 16 vCPUs (AMD EPYC).", "r²SCAN+rVV10 relaxation, 5 runs (42 atoms): from 8 s (30 k-points, 2 steps) to 22 s (30 k-points, 13 steps) on 16 vCPUs (AMD EPYC), summing to 75 s.", "r²SCAN+rVV10 single point with band energies, 2 runs (42 atoms, 30 k-points): 7 s (bands at 14 k-points) and 20 s (bands at 106 k-points) on 16 vCPUs (AMD EPYC).", "Together these used 34 vCPU-minutes."]}}